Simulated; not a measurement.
{"material": "amorphous Ca₀.₉Hf₀.₁O₁.₁ on monolayer WS₂", "family": "amorphous insulators on monolayer channels", "design": {"channel": "WS2", "host": "Ca", "guest": "Hf", "share": 0.1, "nitrogen": 0}, "what": "one periodic stack of partly crystallised Ca₀.₉Hf₀.₁O₁.₁ and monolayer WS₂, with two interfaces", "formula": "Ca52Hf6W12H8O68S24", "method": "A stack is periodic, with one perfect trigonal prismatic sheet of 12 formula units between the two faces of a film of the insulator. The film was melted and quenched alone by the learned potential PET-MAD, with every mass set to 25 u, and four hydrogens on each face, which extra anions balance (two H₂O in an oxide). Restraints kept it within 21 Å, the anions apart, and each hydrogen on an anion near its face. That potential, with D3's dispersion, laid the sheet on the film and set the stack's height. Then r²SCAN+rVV10 relaxed its atoms for up to about eight steps at Γ, and r²SCAN at one other k-point lined up the sheet and the film's middle by the potentials at their atoms. The insulator's edges are medians over 6 cells of the glass alone, which PET-MAD quenched and r²SCAN relaxed. They are from PBE0 with 1/ε∞ of exact exchange, in one snapshot of PET-MAD's zero-point and 300 K vibrations. The sheet is cut from the 2H crystal, as r²SCAN+rVV10 relaxes that. Its edges are the free sheet's in HSE06, each moved as spin–orbit coupling moves r²SCAN's. The code is our DFT code, but for the crystal, the spin–orbit shifts and the glass's ε∞, which are VASP's.", "check_against_measurements": {"summary": "This method failed its check, against 20 barriers for holes by photoemission on MoS₂ and WS₂ of one or more layers. A change of insulator was 1.31 eV off (root mean square), where 0.5 was allowed and predicting no change gives 1.28. The values were 1.0 eV off, and the worst, one each of TiO₂ and ZnO, 2.5 eV. Three changes of channel on silica were 0.95 eV off, against 0.57. Six conduction edges by internal photoemission were from 0.4 eV too low to 1.4 eV too high. These figures are from before hydrogen was tethered to the anions in the melt. The channel's gap, which the barrier for electrons subtracts, is unchecked, as are the density, the permittivity and the bonds.", "properties": {}}, "caveats": ["The barriers rest on the dipoles of the film's faces, which the potential and the assumed amount of hydrogen set, and the standard errors leave that out. The potential feels no long-range field, and nothing keeps a film unpolarised. So a stack's barriers are for the film's middle, between faces whose own can differ by 2 eV. An insulator that is grown on a sheet may meet it quite differently, and its screening of the sheet's gap isn't included.", "A stack has a gap if r²SCAN gives it over 0.3 eV at its one k-point. The others are averaged in, and the mean is unsound if they are the majority.", "By our own rule, a cell is partly crystallised if its cations' strongest Bragg peak is over half a perfect crystal's. Glassy ones have 0.15 to 0.4 of it, and some lie between.", "The hybrid's gaps of these glasses can miss those of real films by about 2 eV either way. Silica's is 9.9 eV against a measured 8.9 (Afanas'ev and Stesmans, 2000).", "The quick quench leaves defects in some films, such as molecules of water, or silicon with under four anions."], "caution": "Some of these results are doubtful; see the notes after them.", "this_stack": {"electron_barrier_ev": 2.461, "hole_barrier_ev": 0.366, "r2scan_gap_at_one_k_point_ev": 1.221}, "mean_of_all_stacks": {"electron_barrier_ev": 2.823, "hole_barrier_ev": 0.002, "percent_with_a_gap": 93.75}, "partly_crystallised": true, "strongest_bragg_peak_of_the_cations": 0.549, "closest_pair_across_without_hydrogen": {"atoms": "S–O", "angstrom": 2.83}, "hydrogens_on_no_anion": 0, "oxygens_with_two_or_more_hydrogens": 0, "quench_ps": 15.6, "structure_from_learned_potential": {"lattice_angstrom": [[10.97, 0.0, 0.0], [-5.485, 9.5, 0.0], [0.0, 0.0, 26.443]], "sites_fractional": [["W", 0.1796, 0.6747, 0.0468], ["S", 0.8465, 0.3421, 0.9875], ["S", 0.8469, 0.3395, 0.1058], ["W", 0.3465, 0.007, 0.0478], ["S", 0.0113, 0.6743, 0.9887], ["S", 0.0138, 0.6732, 0.107], ["W", 0.1802, 0.1739, 0.0476], ["S", 0.8483, 0.841, 0.989], ["S", 0.8472, 0.842, 0.1072], ["W", 0.3494, 0.5066, 0.0467], ["S", 0.0131, 0.1726, 0.9881], ["S", 0.0125, 0.1746, 0.1062], ["W", 0.5129, 0.8399, 0.0466], ["S", 0.1808, 0.506, 0.9885], ["S", 0.1807, 0.5066, 0.1033], ["W", 0.512, 0.3412, 0.0479], ["S", 0.18, 0.0068, 0.9887], ["S", 0.1811, 0.0078, 0.1069], ["W", 0.6801, 0.6748, 0.0478], ["S", 0.3461, 0.3386, 0.988], ["S", 0.3451, 0.3399, 0.1071], ["W", 0.8459, 0.0071, 0.0474], ["S", 0.5152, 0.6736, 0.9874], ["S", 0.5128, 0.6746, 0.1065], ["W", 0.681, 0.1742, 0.0468], ["S", 0.3455, 0.8408, 0.9878], ["S", 0.3465, 0.84, 0.1063], ["W", 0.8465, 0.5072, 0.0477], ["S", 0.5133, 0.1759, 0.9895], ["S", 0.5155, 0.1749, 0.106], ["W", 0.0138, 0.8408, 0.0482], ["S", 0.6798, 0.5077, 0.9894], ["S", 0.6787, 0.5076, 0.1064], ["W", 0.0117, 0.3389, 0.0464], ["S", 0.6803, 0.0073, 0.9875], ["S", 0.6784, 0.0072, 0.1058], ["Ca", 0.159, 0.978, 0.5525], ["Ca", 0.9832, 0.2406, 0.4487], ["Ca", 0.9226, 0.6112, 0.8658], ["Ca", 0.2019, 0.6922, 0.5468], ["O", 0.8383, 0.3466, 0.6963], ["O", 0.1242, 0.4757, 0.4887], ["O", 0.4647, 0.0169, 0.6926], ["O", 0.1085, 0.4953, 0.2116], ["Ca", 0.0051, 0.5834, 0.4499], ["Ca", 0.7308, 0.5164, 0.7434], ["Ca", 0.3609, 0.4923, 0.7684], ["Ca", 0.4556, 0.4721, 0.3424], ["O", 0.7892, 0.2301, 0.844], ["Ca", 0.6086, 0.2467, 0.6577], ["O", 0.4334, 0.1184, 0.2114], ["O", 0.0276, 0.2803, 0.3026], ["O", 0.1313, 0.8107, 0.4917], ["Ca", 0.1439, 0.3448, 0.5528], ["Ca", 0.488, 0.3356, 0.557], ["O", 0.895, 0.7057, 0.3949], ["O", 0.3206, 0.1949, 0.3025], ["Hf", 0.9239, 0.2563, 0.6493], ["O", 0.4422, 0.737, 0.8453], ["Ca", 0.815, 0.3579, 0.555], ["O", 0.6408, 0.8972, 0.2962], ["O", 0.7425, 0.8346, 0.8693], ["Ca", 0.2082, 0.3627, 0.2422], ["O", 0.4687, 0.7008, 0.7081], ["O", 0.1216, 0.7913, 0.6015], ["O", 0.0622, 0.1113, 0.5014], ["Ca", 0.2873, 0.5901, 0.654], ["O", 0.3879, 0.4704, 0.864], ["O", 0.3008, 0.2819, 0.7365], ["Ca", 0.6404, 0.9798, 0.8599], ["O", 0.1134, 0.3575, 0.6852], ["Ca", 0.5383, 0.6781, 0.2531], ["O", 0.2455, 0.3657, 0.3937], ["Ca", 0.895, 0.3572, 0.2512], ["O", 0.8883, 0.3487, 0.3962], ["Hf", 0.5959, 0.6255, 0.8585], ["O", 0.6968, 0.617, 0.2968], ["O", 0.9295, 0.8748, 0.5814], ["O", 0.7903, 0.1469, 0.2123], ["O", 0.1284, 0.4118, 0.7896], ["Ca", 0.4426, 0.8099, 0.3472], ["O", 0.1501, 0.1321, 0.2179], ["Ca", 0.8776, 0.6605, 0.6162], ["O", 0.2188, 0.027, 0.3979], ["O", 0.7174, 0.1634, 0.6107], ["Ca", 0.2559, 0.257, 0.6541], ["O", 0.6705, 0.2512, 0.2989], ["Ca", 0.9523, 0.9538, 0.6619], ["Ca", 0.7946, 0.1385, 0.3419], ["O", 0.1981, 0.7281, 0.7002], ["O", 0.3532, 0.936, 0.2954], ["O", 0.6872, 0.4316, 0.6022], ["Ca", 0.5142, 0.67, 0.5526], ["O", 0.2698, 0.915, 0.7915], ["Ca", 0.403, 0.8298, 0.7586], ["O", 0.7765, 0.1133, 0.4993], ["O", 0.4775, 0.0553, 0.8812], ["O", 0.3266, 0.6159, 0.2949], ["O", 0.3848, 0.8179, 0.6079], ["Hf", 0.2641, 0.0447, 0.2521], ["O", 0.0168, 0.4256, 0.5961], ["O", 0.6872, 0.5174, 0.8749], ["Ca", 0.8827, 0.6665, 0.2495], ["Ca", 0.0733, 0.1982, 0.7603], ["Ca", 0.113, 0.803, 0.3511], ["O", 0.7806, 0.8329, 0.4887], ["O", 0.0427, 0.8448, 0.8731], ["Ca", 0.5543, 0.0017, 0.5507], ["O", 0.6742, 0.8889, 0.5821], ["Ca", 0.0558, 0.8126, 0.7511], ["Ca", 0.6849, 0.588, 0.4546], ["O", 0.5521, 0.6931, 0.3934], ["Ca", 0.0247, 0.3443, 0.8622], ["O", 0.9913, 0.5738, 0.3019], ["O", 0.6066, 0.6084, 0.7871], ["O", 0.9287, 0.5921, 0.7841], ["Ca", 0.7094, 0.8183, 0.7461], ["O", 0.348, 0.46, 0.5985], ["Ca", 0.783, 0.47, 0.3512], ["Ca", 0.0409, 0.5049, 0.7378], ["O", 0.0919, 0.8511, 0.2606], ["Ca", 0.7578, 0.803, 0.3496], ["O", 0.466, 0.4814, 0.4937], ["Ca", 0.6682, 0.2467, 0.4468], ["O", 0.7816, 0.4607, 0.2086], ["Ca", 0.3659, 0.1205, 0.7506], ["Ca", 0.34, 0.5771, 0.4462], ["O", 0.5574, 0.3625, 0.3922], ["Ca", 0.3346, 0.9215, 0.4485], ["O", 0.1206, 0.5997, 0.8832], ["Ca", 0.5988, 0.9273, 0.658], ["Ca", 0.5758, 0.0455, 0.2481], ["O", 0.6306, 0.9545, 0.7789], ["O", 0.8372, 0.7269, 0.6926], ["O", 0.5957, 0.281, 0.766], ["Ca", 0.5556, 0.3459, 0.241], ["O", 0.9968, 0.1467, 0.6027], ["O", 0.4354, 0.4538, 0.246], ["O", 0.0446, 0.1501, 0.8547], ["Hf", 0.272, 0.8985, 0.6536], ["O", 0.4577, 0.1492, 0.4938], ["Hf", 0.8606, 0.9871, 0.5451], ["O", 0.8994, 0.0319, 0.3883], ["Hf", 0.9503, 0.948, 0.8509], ["Ca", 0.4616, 0.139, 0.3509], ["O", 0.9473, 0.9396, 0.7778], ["O", 0.2233, 0.7034, 0.3939], ["Ca", 0.7362, 0.1776, 0.7588], ["Ca", 0.1209, 0.1614, 0.3486], ["Ca", 0.2559, 0.8594, 0.8688], ["O", 0.8439, 0.0741, 0.6962], ["Ca", 0.1992, 0.6989, 0.2564], ["Ca", 0.355, 0.2611, 0.4448], ["O", 0.3539, 0.1328, 0.6083], ["O", 0.7863, 0.4623, 0.4854], ["Ca", 0.9999, 0.9143, 0.4453], ["Ca", 0.65, 0.9076, 0.4459], ["O", 0.167, 0.988, 0.689], ["O", 0.5598, 0.0276, 0.3979], ["O", 0.4385, 0.7927, 0.4965], ["Ca", 0.1176, 0.4779, 0.3504], ["Ca", 0.6226, 0.2874, 0.8496], ["H", 0.0856, 0.0839, 0.1908], ["H", 0.7872, 0.4559, 0.1725], ["H", 0.1032, 0.4954, 0.1753], ["H", 0.8393, 0.0949, 0.2117], ["H", 0.3452, 0.3831, 0.8822], ["H", 0.3567, 0.6643, 0.8608], ["H", 0.4845, 0.0751, 0.917], ["H", 0.1464, 0.597, 0.9178]]}, "structure_after_r2scan": {"lattice_angstrom": [[10.97, 0.0, 0.0], [-5.485, 9.5, 0.0], [0.0, 0.0, 26.443]], "sites_fractional": [["W", 0.2573, 0.7218, 0.0477], ["S", 0.9245, 0.3896, 0.9874], ["S", 0.9215, 0.3861, 0.1054], ["W", 0.4236, 0.0554, 0.0476], ["S", 0.0907, 0.7241, 0.989], ["S", 0.0909, 0.7224, 0.1077], ["W", 0.2583, 0.2228, 0.0472], ["S", 0.9257, 0.8896, 0.9874], ["S", 0.9234, 0.8904, 0.1065], ["W", 0.4248, 0.5537, 0.0469], ["S", 0.0923, 0.2235, 0.9873], ["S", 0.0904, 0.2224, 0.1064], ["W", 0.5903, 0.8876, 0.0459], ["S", 0.2584, 0.5557, 0.988], ["S", 0.2595, 0.5551, 0.1064], ["W", 0.5908, 0.3898, 0.0474], ["S", 0.2568, 0.055, 0.988], ["S", 0.2581, 0.0565, 0.107], ["W", 0.7583, 0.7234, 0.0466], ["S", 0.4247, 0.3877, 0.9872], ["S", 0.4244, 0.3885, 0.107], ["W", 0.9241, 0.0559, 0.0461], ["S", 0.5907, 0.7196, 0.9869], ["S", 0.5907, 0.7222, 0.1061], ["W", 0.7569, 0.2208, 0.0463], ["S", 0.4216, 0.8877, 0.9878], ["S", 0.4256, 0.8889, 0.1067], ["W", 0.9244, 0.5562, 0.0477], ["S", 0.591, 0.2241, 0.9883], ["S", 0.5913, 0.2215, 0.1065], ["W", 0.0909, 0.8899, 0.0479], ["S", 0.7592, 0.5562, 0.9882], ["S", 0.7576, 0.5586, 0.1063], ["W", 0.0913, 0.389, 0.0469], ["S", 0.7568, 0.0548, 0.9861], ["S", 0.7566, 0.0537, 0.1047], ["Ca", 0.133, 0.9609, 0.5491], ["Ca", 0.9606, 0.2163, 0.4489], ["Ca", 0.9156, 0.6232, 0.8662], ["Ca", 0.1776, 0.679, 0.5505], ["O", 0.8237, 0.3417, 0.6964], ["O", 0.0895, 0.4471, 0.4883], ["O", 0.4513, 0.0233, 0.6941], ["O", 0.0827, 0.4626, 0.2092], ["Ca", 0.9763, 0.5558, 0.4496], ["Ca", 0.7163, 0.5289, 0.7461], ["Ca", 0.3627, 0.5079, 0.7692], ["Ca", 0.4249, 0.4447, 0.3498], ["O", 0.7853, 0.2437, 0.8458], ["Ca", 0.5989, 0.2496, 0.6583], ["O", 0.4019, 0.0879, 0.2098], ["O", 0.9943, 0.2459, 0.3015], ["O", 0.0999, 0.782, 0.4908], ["Ca", 0.1236, 0.3387, 0.5556], ["Ca", 0.475, 0.3085, 0.5523], ["O", 0.8616, 0.6739, 0.3915], ["O", 0.3016, 0.1812, 0.2978], ["Hf", 0.9021, 0.2465, 0.649], ["O", 0.4613, 0.7478, 0.8713], ["Ca", 0.8004, 0.3522, 0.5552], ["O", 0.6059, 0.8621, 0.2934], ["O", 0.7471, 0.8529, 0.8725], ["Ca", 0.1847, 0.3324, 0.2406], ["O", 0.4574, 0.709, 0.71], ["O", 0.1038, 0.7897, 0.603], ["O", 0.0368, 0.0819, 0.4981], ["Ca", 0.2772, 0.5992, 0.6555], ["O", 0.3811, 0.4801, 0.8624], ["O", 0.3061, 0.3001, 0.7365], ["Ca", 0.6367, 0.9937, 0.8644], ["O", 0.0923, 0.3318, 0.6828], ["Ca", 0.504, 0.6393, 0.2509], ["O", 0.2083, 0.3315, 0.3951], ["Ca", 0.8664, 0.3248, 0.2528], ["O", 0.8591, 0.3177, 0.3955], ["Hf", 0.5918, 0.6437, 0.8627], ["O", 0.6441, 0.5657, 0.2951], ["O", 0.9083, 0.8647, 0.582], ["O", 0.7534, 0.1237, 0.2076], ["O", 0.1265, 0.4268, 0.7861], ["Ca", 0.4128, 0.7768, 0.3464], ["O", 0.1132, 0.093, 0.2186], ["Ca", 0.8608, 0.657, 0.618], ["O", 0.1893, 0.9971, 0.3945], ["O", 0.6963, 0.159, 0.6093], ["Ca", 0.2546, 0.2656, 0.6551], ["O", 0.6424, 0.2166, 0.3004], ["Ca", 0.9385, 0.9563, 0.6604], ["Ca", 0.7622, 0.1061, 0.3436], ["O", 0.1848, 0.7373, 0.7007], ["O", 0.3202, 0.9054, 0.295], ["O", 0.6694, 0.4267, 0.6006], ["Ca", 0.5007, 0.6523, 0.5515], ["O", 0.2582, 0.9244, 0.7936], ["Ca", 0.3881, 0.8443, 0.7549], ["O", 0.7484, 0.0859, 0.4963], ["O", 0.47, 0.0723, 0.8835], ["O", 0.2965, 0.5681, 0.2946], ["O", 0.3673, 0.8234, 0.6089], ["Hf", 0.2363, 0.0137, 0.2522], ["O", 0.0003, 0.4257, 0.5982], ["O", 0.6792, 0.5302, 0.8805], ["Ca", 0.8496, 0.6287, 0.2525], ["Ca", 0.0759, 0.2109, 0.7588], ["Ca", 0.0837, 0.7728, 0.3506], ["O", 0.7484, 0.8018, 0.4894], ["O", 0.0377, 0.8574, 0.8773], ["Ca", 0.5291, 0.986, 0.549], ["O", 0.6493, 0.8753, 0.5807], ["Ca", 0.0454, 0.8208, 0.7497], ["Ca", 0.6526, 0.5571, 0.4539], ["O", 0.5214, 0.6614, 0.3936], ["Ca", 0.0235, 0.36, 0.8591], ["O", 0.9618, 0.5404, 0.3011], ["O", 0.6053, 0.6301, 0.791], ["O", 0.9174, 0.5991, 0.7851], ["Ca", 0.7033, 0.8382, 0.748], ["O", 0.3271, 0.4674, 0.5998], ["Ca", 0.7496, 0.4316, 0.3523], ["Ca", 0.0244, 0.5112, 0.7362], ["O", 0.0601, 0.8183, 0.2576], ["Ca", 0.724, 0.7688, 0.3476], ["O", 0.433, 0.4473, 0.4934], ["Ca", 0.6411, 0.2138, 0.4472], ["O", 0.7498, 0.4274, 0.2095], ["Ca", 0.358, 0.1298, 0.7518], ["Ca", 0.3067, 0.5498, 0.4487], ["O", 0.524, 0.3299, 0.3934], ["Ca", 0.3052, 0.889, 0.4478], ["O", 0.114, 0.6089, 0.8842], ["Ca", 0.5827, 0.9275, 0.6554], ["Ca", 0.5459, 0.018, 0.2489], ["O", 0.61, 0.9584, 0.7848], ["O", 0.8284, 0.7318, 0.6943], ["O", 0.587, 0.2907, 0.7685], ["Ca", 0.518, 0.3235, 0.2406], ["O", 0.9601, 0.1353, 0.5973], ["O", 0.4064, 0.4326, 0.2169], ["O", 0.0468, 0.1671, 0.8576], ["Hf", 0.2608, 0.912, 0.6512], ["O", 0.4286, 0.1162, 0.4934], ["Hf", 0.834, 0.9691, 0.5434], ["O", 0.8659, 0.9939, 0.3866], ["Hf", 0.9507, 0.9645, 0.8522], ["Ca", 0.4311, 0.1111, 0.3512], ["O", 0.9441, 0.9546, 0.7793], ["O", 0.1941, 0.6712, 0.3925], ["Ca", 0.7186, 0.1799, 0.7605], ["Ca", 0.0894, 0.1295, 0.3471], ["Ca", 0.2491, 0.8747, 0.8705], ["O", 0.8141, 0.0621, 0.695], ["Ca", 0.1679, 0.6613, 0.257], ["Ca", 0.3158, 0.2251, 0.4463], ["O", 0.3352, 0.1168, 0.6065], ["O", 0.7528, 0.4317, 0.4834], ["Ca", 0.9642, 0.8828, 0.4436], ["Ca", 0.6206, 0.8777, 0.4457], ["O", 0.1575, 0.0027, 0.6898], ["O", 0.5283, 0.994, 0.3963], ["O", 0.4085, 0.766, 0.4965], ["Ca", 0.0864, 0.442, 0.3509], ["Ca", 0.6185, 0.3022, 0.8514], ["H", 0.031, 0.0285, 0.2], ["H", 0.7538, 0.3987, 0.1755], ["H", 0.0592, 0.4542, 0.174], ["H", 0.8039, 0.0728, 0.2085], ["H", 0.3383, 0.3819, 0.8707], ["H", 0.3659, 0.6707, 0.8745], ["H", 0.4749, 0.0939, 0.919], ["H", 0.1574, 0.6075, 0.9157]]}, "definitions": "The barrier for holes is the channel's valence edge less the insulator's, and that for electrons is the insulator's conduction edge less the channel's. By our own rule, the glass's valence edge passes over one filled level for every 20 anions, which in oxides usually puts it 0.2 to 0.7 eV under the highest, and with nitrogen can put it further. Its conduction edge passes over up to as many empty levels that are spread over fewer than ten atoms.", "notes_on_the_results": {"caveats": ["Half or more of this design's stacks partly crystallised, so its mean barriers aren't those of a wholly amorphous insulator."]}, "run_times": ["r²SCAN and HSE06 on the channel in our DFT code, 2 runs (3 to 12 atoms): 22 to 28 s each on 16 vCPUs (AMD EPYC, Intel Xeon).", "melt, quench and vibrations of the glass with PET-MAD, 6 runs (109 atoms): 2,020 to 2,781 s each on 4 vCPUs (AMD EPYC).", "r²SCAN relaxation of the glass in our DFT code, 6 runs (109 atoms): 121 to 894 s each on 16 vCPUs (AMD EPYC).", "levels of the glass in our DFT code, once with HSE06 and twice with dielectric-dependent PBE0, 6 runs (109 atoms): 330 to 530 s each on 16 vCPUs (AMD EPYC).", "melt and quench of the film with PET-MAD, 16 runs (134 atoms): 1,452 to 2,256 s each on 4 vCPUs (AMD EPYC, Intel Xeon).", "relaxation of the sheet on the film with PET-MAD and D3, 16 runs (170 atoms): 357 to 1,421 s each on 4 vCPUs (AMD EPYC, Intel Xeon).", "r²SCAN+rVV10 relaxation of the stack in our DFT code, 16 runs (170 atoms): 91 to 228 s each on 16 vCPUs (AMD EPYC, Intel Xeon)."]}